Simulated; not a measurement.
{"formula": "KCuUS4", "space_group": "P-1", "property": "relaxed structure and formation energy", "method": {"name": "r²SCAN", "program": "dft", "known_error": "On compounds of Pa to Cm in our tests, with or without rVV10, it missed over 50 measured formation enthalpies by 0.07 to 0.08 eV per atom and 147 volumes by 2.2% on average. Its competing phases and elements may have used any of our builds. Put on one zero, their energies agreed within 0.13 meV per atom in nine of ten, but about one magnetic run in fifty ended in another state."}, "notes": ["A learned potential took the relaxation's first steps, and DFT finished it. No distortion of lower symmetry was looked for, except any that an order of spins or orbitals brings, so the crystal may be unstable against one.", "The values with spin–orbit coupling rest on a further run, with no atom moved and the spins started along c. All the others leave it out. With Pa to Cm we haven't tested the coupling's effect on the formation energy against measurement, and it can differ much between functionals and between programs.", "The hull is built from a list of measured and predicted phases of these elements, in the same method. Most of those were relaxed by a learned potential and then loosely by DFT, which in a few left the potential's cell as it was.", "In our tests the cohesive energies of 22 transition metals missed by 0.4 eV per atom on average, and a compound carries its elements' errors in proportion.", "In our tests the cohesive energies of Th to Cm missed by up to 1 eV per atom.", "A label such as K1 counts that element's sites, in the structure's order.", "The formation energy is relative to bcc K, fcc Cu, α-U and orthorhombic S₈.", "Our list of phases has no other structure of this formula, so none was compared.", "A partly filled 5f shell has several states in r²SCAN, and a calculation can end in one that is up to 0.1 eV per atom above the lowest, with another gap and another ranking of the magnetic orders. An order of the 5f electrons can distort a crystal far more here than it really does: in our tests it strained a cubic one by 3.5%.", "The moments on uranium are the spins alone, without the orbital moment, which opposes the spin and is usually as large or larger. The real moments on uranium, and their order, may be quite different, or they may vanish.", "Uranium has no stable isotope, so this crystal is radioactive.", "With spin–orbit coupling a gap in r²SCAN is usually too narrow, so it needn't be nearer the real one than the gap without.", "r²SCAN can choose the wrong magnetic order, or give one to a crystal that really has none."], "caution": "Some of these results are doubtful; see the notes after them.", "structure": {"cell": {"a": 6.692, "b": 8.87, "c": 11.746, "alpha": 89.86, "beta": 84.03, "gamma": 70.47}, "sites": [["K", "2i", 0.2203, 0.0593, 0.1303], ["K", "2i", 0.2484, 0.042, 0.6127], ["Cu", "2i", 0.2019, 0.3543, 0.3717], ["Cu", "2i", 0.303, 0.3094, 0.8847], ["U", "2i", 0.1894, 0.5802, 0.1255], ["U", "2i", 0.2925, 0.5364, 0.6602], ["S", "2i", 0.0015, 0.3985, 0.6593], ["S", "2i", 0.0016, 0.7988, 0.6208], ["S", "2i", 0.0952, 0.5734, 0.8856], ["S", "2i", 0.1014, 0.1498, 0.8817], ["S", "2i", 0.4162, 0.7165, 0.246], ["S", "2i", 0.4659, 0.3234, 0.4782], ["S", "2i", 0.4782, 0.7053, 0.9736], ["S", "2i", 0.479, 0.3031, 0.2115]], "relaxed_in": "r²SCAN", "before_relaxation": {"source": "a calculated one from the Alexandria database", "space_group": "P2_1/m", "cell": {"a": 6.276, "b": 6.158, "c": 8.859, "beta": 109.09}, "sites": [["K", "2e", 0.2482, 0.25, 0.4508], ["Cu", "2e", 0.725, 0.25, 0.8407], ["U", "2e", 0.2549, 0.25, 0.9427], ["S", "2e", 0.9329, 0.25, 0.6761], ["S", "2e", 0.9633, 0.25, 0.0919], ["S", "4f", 0.467, 0.5183, 0.8042]]}}, "values": {"formation_energy_eV_per_atom": -1.243, "energy_above_hull_meV_per_atom": 45, "cohesive_energy_eV_per_atom": 4.39, "band_gap_eV": 0.61, "gap_is_direct": false, "least_direct_gap_eV": 0.64, "density_g_per_cm3": 4.77, "volume_Å3_per_atom": 23.33, "magnetic_order": "ferrimagnetic", "kind_of_order_is_decided_in_this_method": false, "net_moment_μB_per_formula_unit": 0.0, "formation_energy_with_spin_orbit_eV_per_atom": -1.253, "band_gap_with_spin_orbit_eV": 0.44, "dimensions_of_bonding": 3, "is_polar": false, "nearest_neighbours_Å": {"S–S": 2.16, "Cu–S": 2.21, "U–S": 2.54, "K–S": 3.06}, "neighbours": {"K1": "8 S at 3.14 to 3.49 Å", "K2": "7 S at 3.06 to 3.74 Å [1 more S at 4.05 Å]", "Cu1": "4 S (2 at 2.21, 1 at 2.22 and 1 at 2.43 Å) and 1 U at 3.18 Å [CuS₄, with angles of 85 to 124°]", "Cu2": "4 S at 2.25 to 2.30 Å and 2 U at 3.12 and 3.31 Å [CuS₄, with angles of 89 to 122°]", "U1": "8 S at 2.54 to 2.98 Å and 1 Cu at 3.12 Å", "U2": "7 S at 2.56 to 2.93 Å and 2 Cu at 3.18 and 3.31 Å", "S1 and S5": "1 Cu at 2.21 to 2.25 Å, 2 U at 2.62 to 2.75 Å and 1 K at 3.06 to 3.24 Å", "S2 and S4": "1 Cu at 2.22 to 2.26 Å, 1 U at 2.54 to 2.56 Å and 3 K at 3.12 to 3.42 Å", "S3": "1 Cu at 2.29 Å, 3 U (1 at 2.70, 1 at 2.80 and 1 at 2.95 Å) and 1 K at 3.25 Å", "S6": "1 Cu at 2.21 Å, 2 U at 2.74 and 2.75 Å and 2 K at 3.28 and 3.57 Å", "S7 and S8": "1 S at 2.16 Å, 1 Cu at 2.30 to 2.43 Å (S–S–Cu 135 to 141°), 2 U at 2.83 to 2.98 Å and 2 K at 3.38 to 3.74 Å"}, "shortest_distances_of_other_pairs_Å": {"K–Cu": 3.72, "K–K": 3.92}, "lowest_mixture_of_other_formulas": [{"formula": "KCuUS3", "space_group": "Cmcm", "share_of_atoms": 0.857, "formation_energy_eV_per_atom": -1.503, "structure_is_from": "the Materials Project"}, {"formula": "S", "share_of_atoms": 0.143}], "energy_above_that_mixture_meV_per_atom": 45}, "notes_on_the_results": {"notes": ["The crystal's relaxation began in space group P2_1/m with 14 atoms in the primitive cell, and didn't keep that symmetry.", "Through its 4 S, Cu1 shares edges with 3 U, and a corner with 1 U. Through its 4 S, Cu2 shares edges with 4 U. Through its 8 S, U1 shares edges with 4 Cu and 4 U, and a corner with 1 U. Through its 7 S, U2 shares edges with 3 Cu and 3 U, and corners with 1 Cu and 1 U. That count leaves out K.", "The magnetic order is undecided, since a start with parallel spins from this structure ends lower. Its opposed U moments are equal, as in an antiferromagnet, and it counts as ferrimagnetic only because no symmetry relates their sites.", "Against the structure on which the magnetic orders were first compared, the lowest one's relaxation strains the crystal by up to 5.8% and shifts atoms by up to 0.53 Å.", "Relaxed from the crystal's structure, a start with parallel spins ends as low or lower, so the magnetic order is in doubt.", "The band gap is indirect, from the zone-boundary point k = (0.5, 0.5, 0) to the zone-boundary point k = (0.5, 0, 0.5). Both edges of the gap belong to the spin of the positive moments. The least direct gap within one spin lies at a point near k = (0.17, −0.28, 0.04). r²SCAN puts the filled 5f levels of uranium too high and the empty ones too low, so the real gap may be much wider than r²SCAN's. Here k is in the reciprocal axes of the conventional cell.", "Spin–orbit coupling changes the gap by at most a third, and on average narrows the direct gaps by under a third of the least one, so the bands are taken not to be inverted by it. Its band edges weren't searched for again with spin–orbit coupling, so its gap with that may be too wide."]}, "run_times": {"relaxation_and_ground_state": ["The learned potential PET-OMat, first guess at the structure, which DFT may not use (14 atoms): 8 s on 4 vCPUs (AMD EPYC).", "r²SCAN single point, 9 runs (14 atoms): from 18 s (72 k-points, light settings) to 69 s (60 k-points, spin-polarised, light settings) on 4 vCPUs (Intel Xeon), summing to 5.0 min.", "r²SCAN single point, 23 runs: from 13 s (28 atoms, 36 k-points, spin-polarised, light settings) to 3.1 min (28 atoms, 96 k-points, spin-polarised) on 16 vCPUs, summing to 18 min.", "r²SCAN relaxation, 13 runs: from 2.1 min (14 atoms, 72 k-points, 9 steps) to 1.8 h (28 atoms, 81 k-points, spin-polarised, 15 steps) on 16 vCPUs, summing to 3.9 h.", "r²SCAN relaxation (28 atoms, 60 k-points, spin-polarised, 15 steps): 65 min on 32 vCPUs (Intel Xeon).", "r²SCAN single point (14 atoms, 60 k-points, spin-polarised, light settings): 5.0 min on 4 vCPUs (Intel Xeon).", "r²SCAN single point, 2 runs (spin-polarised): 80 s (14 atoms, 288 k-points) and 5.7 min (28 atoms, 144 k-points) on 16 vCPUs.", "r²SCAN relaxation, with its SCF unconverged (28 atoms, 60 k-points, spin-polarised, 2 steps): 14 min on 16 vCPUs (Intel Xeon).", "r²SCAN single point with band energies, 4 runs (28 atoms, spin-polarised): from 60 s (24 k-points, bands at 21 k-points) to 3.8 min (72 k-points, bands at 129 k-points) on 16 vCPUs, summing to 9.3 min.", "r²SCAN+SOC single point with band energies (28 atoms, 24 k-points, bands at 21 k-points): 2.5 min on 16 vCPUs (Intel Xeon).", "Together these used 111 vCPU-hours."]}}